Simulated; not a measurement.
{"formula": "FeRhAl2", "space_group": "P4/mmm", "property": "relaxed structure and formation energy", "method": {"name": "r²SCAN", "program": "dft", "known_error": "On magnetic metals in our tests, it missed measured formation enthalpies by 0.08 eV per atom and volumes by 2% on average. Its competing phases and elements may have used any of our builds. Put on one zero, their energies agreed within 0.13 meV per atom in nine of ten, but about one magnetic run in fifty ended in another state."}, "notes": ["A learned potential took the relaxation's first steps, and DFT finished it. No distortion of lower symmetry was looked for, except any that an order of spins or orbitals brings, so the crystal may be unstable against one.", "The hull is built from a list of measured and predicted phases of these elements, in the same method. Most of those were relaxed by a learned potential and then loosely by DFT, which in a few left the potential's cell as it was.", "In our tests the cohesive energies of 22 transition metals missed by 0.4 eV per atom on average, and a compound carries its elements' errors in proportion.", "The states at the Fermi level are averaged over about 0.1 eV.", "The formation energy is relative to ferromagnetic bcc Fe, fcc Rh and fcc Al.", "r²SCAN puts the magnetic metals Cr, Fe and Co too low in energy beside many of their compounds, so one that has been made can seem unstable, most of all where that element is among its competing phases. In our tests, the formation energies of CoSb, Co₂P, Zr₂Co, HfCo₂, FeGe, FeSi and Cr₃Si lay about 0.1 to 0.2 eV per atom above measured ones, but those of Pt's alloys with Cr or Fe (CrPt₃, FePt, FePt₃ and Fe₃Pt) lay about as far below.", "r²SCAN can give a metal moments that are too large, or that the real one lacks, and can choose the wrong order."], "structure": {"cell": {"a": 2.884, "c": 6.221}, "sites": [["Fe", "1a", 0, 0, 0], ["Rh", "1b", 0, 0, 0.5], ["Al", "2h", 0.5, 0.5, 0.2508]], "relaxed_in": "r²SCAN", "before_relaxation": {"source": "a calculated one from the Alexandria database", "space_group": "P4/mmm", "cell": {"a": 2.931, "c": 5.889}, "sites": [["Fe", "1a", 0, 0, 0], ["Rh", "1b", 0, 0, 0.5], ["Al", "2h", 0.5, 0.5, 0.2352]]}}, "values": {"formation_energy_eV_per_atom": -0.672, "energy_above_hull_meV_per_atom": 35, "cohesive_energy_eV_per_atom": 4.99, "band_gap_eV": 0.0, "states_at_fermi_level_per_eV_per_atom": 0.17, "unenhanced_sommerfeld_coefficient_mJ_per_K2_per_mol_of_atoms": 0.41, "density_g_per_cm3": 6.83, "volume_Å3_per_atom": 12.94, "magnetic_order": "antiferromagnetic", "kind_of_order_is_decided_in_this_method": true, "net_moment_μB_per_formula_unit": 0.0, "dimensions_of_bonding": 3, "is_polar": false, "nearest_neighbours_Å": {"Rh–Al": 2.56, "Fe–Al": 2.57}, "neighbours": {"Fe": "8 Al at 2.57 Å and 4 Fe at 2.88 Å", "Rh": "8 Al at 2.56 Å and 4 Rh at 2.88 Å", "Al": "4 Rh at 2.56 Å, 4 Fe at 2.57 Å and 4 Al at 2.88 Å"}, "shortest_distances_of_other_pairs_Å": {"Fe–Rh": 3.11}, "lowest_mixture_of_other_formulas": [{"formula": "Fe2Al", "space_group": "P-3m1", "share_of_atoms": 0.375, "formation_energy_eV_per_atom": -0.227, "structure_is_from": "Alexandria"}, {"formula": "RhAl", "space_group": "Pm-3m", "share_of_atoms": 0.333, "formation_energy_eV_per_atom": -1.167, "structure_is_from": "the Materials Project"}, {"formula": "Rh2Al5", "space_group": "P6_3/mmc", "share_of_atoms": 0.292, "formation_energy_eV_per_atom": -0.797, "structure_is_from": "the Materials Project"}], "energy_above_that_mixture_meV_per_atom": 35}, "notes_on_the_results": {"notes": ["Another structure of this formula, one from the Materials Project in space group I4/mmm, lies 4 meV per atom below the crystal, which counts as a tie, and has nearly the same volume.", "Its electrons could fill whole bands, but these overlap the next by at least 1.10 eV."]}, "run_times": {"relaxation_and_ground_state": ["The learned potential PET-OMat, first guess at the structure, which DFT may not use (4 atoms): 9 s on 4 vCPUs (AMD EPYC).", "r²SCAN single point, 27 runs: from 6 s (4 atoms, 192 k-points, spin-polarised) to 34 s (8 atoms, 500 k-points, spin-polarised, light settings) on 4 vCPUs (AMD EPYC), summing to 5.1 min.", "r²SCAN single point, 8 runs (spin-polarised): from 7 s (8 atoms, 882 k-points) to 87 s (16 atoms, 1,728 k-points) on 16 vCPUs (AMD EPYC), summing to 3.4 min.", "r²SCAN relaxation, 3 runs (4 atoms, spin-polarised): from 14 s (810 k-points, 5 steps) to 19 s (648 k-points, 9 steps) on 4 vCPUs (AMD EPYC), summing to 47 s.", "r²SCAN relaxation, 8 runs (spin-polarised): from 8 s (8 atoms, 384 k-points, 6 steps) to 40 s (16 atoms, 240 k-points, 9 steps) on 16 vCPUs (AMD EPYC), summing to 2.5 min.", "r²SCAN single point (8 atoms, 490 k-points, spin-polarised, light settings): 28 s on 4 vCPUs (AMD EPYC).", "r²SCAN single point with band energies (8 atoms, 810 k-points, bands at 209 k-points, spin-polarised): 8 s on 16 vCPUs (AMD EPYC).", "Together these used 2.0 vCPU-hours."]}}